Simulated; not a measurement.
{"formula": "GdVO3", "space_group": "Pnma", "property": "lattice thermal conductivity", "of": {"temperature_K": 600}, "method": {"name": "the phonons' Boltzmann equation with three-phonon, four-phonon and isotope scattering but none by spins, and wave-like tunnelling between branches, on forces from r²SCAN+U", "program": "The DFT code, phono3py 4.13 and FourPhonon 1.3, with our own scripts for the force constants", "known_error": "Our test against measurement left out runs that failed such a check."}, "notes": ["Those differ slightly, which adds to the error of any difference between the runs, and can by itself fail a check.", "The crystal is taken as perfectly ordered, and any mixing of its elements on one kind of site, as in a solid solution, would usually lower the conductivity, and greatly if their masses differ widely.", "The forces are those of the ferrimagnetic state that was calculated, at 0 K. Heat that the spins carry is left out, and so is their scattering of phonons. That scattering would lower the lattice's part, above all where the spins are disordered. In our test at 300 K, MnF₂, MnO and MnTe, and NiO and Fe₂O₃ with a U, came out at 0.7 to 1.4 times their measured conductivities, but Cr₂O₃ at 3.4 times.", "Wavevectors q are in the reciprocal axes of the conventional cell.", "The remaining notes are on the crystal's structure and ground state.", "In our tests on oxides, the gap in r²SCAN with a U missed measured ones by 0.5 eV on average, and was about as often too wide as too narrow.", "r²SCAN+U can choose the wrong magnetic order, or give one to a crystal that really has none."], "caution": "Some of these results are doubtful; see the notes after them.", "values": {"conductivity_W_per_m_K": null}, "structure": {"cell": {"a": 5.701, "b": 7.59, "c": 5.331}, "sites": [["Gd", "4c", 0.0675, 0.25, 0.4822], ["V", "4a", 0, 0, 0], ["O", "4c", 0.4626, 0.25, 0.6054], ["O", "8d", 0.1918, 0.5531, 0.6988]], "relaxed_in": "r²SCAN+U (U = 1 eV on V)", "starting_structure": "a calculated one from the Materials Project"}, "ground_state": {"method": "r²SCAN+U", "program": "dft", "energy_above_hull_meV_per_atom": 0, "magnetic_order": "ferrimagnetic"}, "notes_on_the_results": {"notes": ["The conductivity isn't settled, since the fitted force constants miss the cubic forces by 40.4%, where the limit is 25%. That is a failure of the fit, which in a magnet or a metal can come of the electrons changing their state as the atoms move.", "The solution itself came to 3.44 W/(m K), as a mean over directions. That and the figures below may be far off, and count as no values. The force constants were fitted to the forces in 66 randomly displaced supercells, with Born charges found by perturbation theory with PBEsol+U, on the crystal as relaxed in that, with a U of 2.4 eV on V.", "By direction, the solution came to 2.99 W/(m K) along a, 4.10 along b and 3.22 along c.", "The heat capacity is 3.37 MJ/(m³ K). In displacements as large as classical thermal motion's, the cubic forces are 23% of the harmonic ones. The strongest bonds set that figure, which says little of a loosely held atom. Over all the modes, most of which carry little heat, the phonons' widths are on average 3.9% of their frequencies. Four-phonon collisions make 5% of the scattering of those that carry the heat.", "Half of the heat is carried by phonons below 66 cm⁻¹, and nine tenths below 272, in a spectrum that reaches 655. Half is carried by free paths of over 20 nm, in modes that hold 0.55% of the heat capacity. Half is carried by phonons that are faster than 2.9 km/s, and half by those that live longer than 5.8 ps. These medians follow whichever modes still carry the heat, so more scattering can raise them.", "By frequency, in steps of 50 cm⁻¹ from zero, the shares of the heat are 32, 42, 6, 2, 5, 5, 2 and 1%, with 4% above 400. By branch, counted from the lowest at each wavevector, the first 6 carry 17, 25, 28, 3, 1 and 1%, and the other 54 together 25%.", "These are the 8 modes with the largest shares of the heat on this mesh of 315 wavevectors, each with its number of equivalent wavevectors, its frequency, speed and lifetime, and their joint share: branch 3 at q = (0, 0, 1/9), ×2, 43 cm⁻¹, 5.9 km/s, 30 ps, 6.2%; branch 3 at q = (0, 1/5, 0), ×2, 55 cm⁻¹, 5.8 km/s, 15 ps, 4.1%; branch 3 at q = (1/7, 1/5, 0), ×4, 75 cm⁻¹, 5.3 km/s, 10 ps, 3.8%; branch 3 at q = (0, 1/5, 1/9), ×4, 68 cm⁻¹, 5.4 km/s, 9.8 ps, 3.7%; branch 3 at q = (1/7, 0, 0), ×2, 48 cm⁻¹, 5.3 km/s, 13 ps, 2.8%; branch 3 at q = (1/7, 1/5, 1/9), ×8, 82 cm⁻¹, 4.6 km/s, 5.4 ps, 2.6%; branch 2 at q = (1/7, 0, 0), ×2, 31 cm⁻¹, 3.6 km/s, 25 ps, 2.5%; branch 2 at q = (0, 1/5, 0), ×2, 34 cm⁻¹, 3.8 km/s, 20 ps, 2.4%. The modes nearest Γ also stand for the longer waves that the mesh misses, so their shares, and those of the lowest frequencies, depend on the mesh.", "It would be 4% higher without four-phonon scattering, the same with one isotope of each element, and the same by relaxation times, which treat every collision as resisting the flow. Tunnelling between modes gives 17% of it, or 0.58 W/(m K), which is left out of the shares of the heat above. Our own correction for the longest sound waves, which phono3py's mesh samples poorly, gives 14% of the conductivity. In grains of 100 nm, whose walls scatter every phonon, it is 2.74 W/(m K), or 80% as much. Of the heat in those grains, tunnelling aside, half is carried below 75 cm⁻¹ and nine tenths below 300, and the lowest three branches carry 62%. With the bulk crystal's tunnelling, the conductivity within such a grain is 2.43 W/(m K) along a, 3.30 along b and 2.49 along c. Tunnelling isn't calculated again for the mean values without four-phonon scattering, with one isotope of each element and in grains, but is held at 0.58 W/(m K).", "By the fitted force constants, the lowest optical mode at Γ is 91 cm⁻¹, moving the atoms mostly along b, with 92% of its kinetic energy on Gd; and the lowest mode of the waves that double the cell, at q = (0, 1/2, 0), is 65 cm⁻¹, moving the atoms mostly along c, with 72% of its kinetic energy on Gd, 14% on O and 14% on V.", "A separate calculation of its harmonic spectrum, by frozen waves, found no imaginary mode at its own wavevectors."]}, "run_times": {"this_property": ["Drawing of randomly displaced supercells: 2 s on 4 vCPUs (Intel Xeon).", "r²SCAN+U single point, 68 runs (spin-polarised): from 1.8 min (60 atoms, 12 k-points) to 16 min (100 atoms, 18 k-points) on 16 vCPUs (AMD EPYC), summing to 6.5 h.", "r²SCAN+U single point, with its SCF unconverged, 7 runs (spin-polarised): from 9.2 min to 4.9 h (both of those: 60 atoms, 12 k-points) on 16 vCPUs (AMD EPYC), summing to 7.3 h.", "r²SCAN+U single point, 5 runs (spin-polarised): from 26 min (60 atoms, 12 k-points) to 2.3 h (100 atoms, 2×2×2 k-mesh) on 32 vCPUs, summing to 5.9 h.", "r²SCAN+U single point, unfinished (100 atoms, 9 k-points, spin-polarised): 5.0 h on 32 vCPUs (AMD EPYC).", "PBEsol+U single point, 5 runs (20 atoms, spin-polarised): from 9 s (24 k-points, light settings) to 39 s (180 k-points) on 4 vCPUs (AMD EPYC), summing to 86 s.", "PBEsol+U single point (20 atoms, 192 k-points, spin-polarised): 20 s on 16 vCPUs (AMD EPYC).", "PBEsol+U search for the lowest filling of the orbitals, 2 runs (20 atoms, 18 k-points, spin-polarised, light settings): 13 s to 3.6 min each on 4 vCPUs (AMD EPYC).", "PBEsol+U relaxation (20 atoms, 90 k-points, spin-polarised, 8 steps): 23 s on 16 vCPUs (AMD EPYC).", "PBEsol+U single point with band energies, 2 runs (20 atoms, 180 k-points, spin-polarised): 17 s (bands at 32 k-points) and 28 s (bands at 117 k-points) on 16 vCPUs (AMD EPYC).", "PBEsol+U DFPT permittivity and Born charges with their ground state (20 atoms, 96 k-points, 384-point k-mesh for the field's response in a reduced basis, spin-polarised): 6.1 min on 16 vCPUs (AMD EPYC).", "phono3py and FourPhonon, phonon Boltzmann transport with three-phonon scattering and randomly sampled four-phonon processes, after a fit of force constants to given forces (20 atoms, 315 three-phonon q-points): 4.3 min on 16 vCPUs (AMD EPYC).", "Together these used 574 vCPU-hours."]}}